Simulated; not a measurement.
{"material": "amorphous Si₆₆H₃₄ at 1.916 g/cm³", "family": "covalent amorphous films", "design": {"base": "Si", "second": "H", "second_percent": 34, "third": null, "third_percent": 0, "fourth": null, "fourth_percent": 0, "packing": 89}, "nominal_atomic_percent": {"H": 34.0, "Si": 66.0}, "method": "One cell of this glass, which learned potentials quenched from the melt and DFT then relaxed. One cell's values scatter about the glass's. Springs hindered gas molecules from forming while it was hot, and where there is Si they also hinder any O from bonding to C or H. The density is an input. So fast a quench leaves far more dangling bonds than a real film has, and the composition may really crystallise or unmix. VASP then calculated the cells in r²SCAN+rVV10 at one k-point, without spin. A cell counts as relaxed if no force is over 0.15 eV/Å. A learned potential proposes how the ions follow a strain or a field, and directions in which it slides are pinned. That can leave one cell's modulus a fifth too high. The moduli are Voigt's averages, an upper bound. Neighbours are counted within 0.4 Å of the sum of their covalent radii but not across four-membered rings, and their means are over the atoms other than hydrogen. The mean bond length averages each kind of bond's median, and leaves out bonds to hydrogen. The formation energy is from the elements' crystals and molecules, whose runs had their own cutoff and k-meshes, with no correction. The electrons' responses are plain r²SCAN's. The spectrum is of independent electrons on a finer mesh, with the empty bands raised by HSE06's shift. The index is at 633 nm, from ε∞ in a finite field, with that spectrum's dispersion. A defect's absorption can pull a cell's index below √ε∞.", "check_against_measurements": {"summary": "Against measurements on deposited films, at their measured densities, this method's mean error, and its root-mean-square error in a change, were: Young's modulus 15% high and 31% (9 cases, and 4 with no value); index 31% high and 76% (10 cases, and 7 with no value); dielectric constant κ 4% low and 23% (13 cases, and 1 with no value). Over amorphous materials of all sorts, they were 1% high and 2% for 50 bond lengths, and 1% high and 13% for 53 coordination numbers. The index did no better than predicting no change. No formation energy or thermal conductivity was compared.", "properties": {"Young's modulus": {"bar": "missed, with an error in a change of 31%, against a bar of 22% and 143% for predicting no change", "least_change_taken_as_resolved": "37%"}, "dielectric constant κ": {"bar": "missed, with an error in a change of 23%, against a bar of 15% and 40% for predicting no change", "least_change_taken_as_resolved": "27%"}, "mean bond length": {"bar": "missed, with an error in a change of 2.7% among films, against a bar of 2% and 22% for predicting no change", "least_change_taken_as_resolved": "4%"}, "mean coordination number": {"bar": "missed, with an error in a change of 13% (15% among films), against a bar of 10% and 69% for predicting no change", "least_change_taken_as_resolved": "17%"}}, "failed": {"refractive index": "an error in a change of 76%, against a bar of 3.5% and 18% for predicting no change"}}, "atoms_in_the_cell": {"H": 44, "Si": 85}, "density_g_per_cm3": 1.916, "youngs_modulus_gpa": 65.264, "mean_coordination": 3.976, "mean_bond_length_angstrom": 2.345, "formation_energy_ev_per_atom": 0.193, "pressure_gpa": 1.529, "bulk_modulus_gpa": 45.969, "shear_modulus_gpa": 25.829, "hse06_gap_between_levels_at_gamma_ev": 0.25, "failures": ["It gave no response to a field. Its gap in r²SCAN is under 0.25 eV, which is too narrow for a finite field."], "structure_from_the_learned_potential": {"cubic_cell_side_angstrom": 12.821, "positions_angstrom": {"H": [[10.625, 11.332, 8.333], [10.175, 6.113, 8.651], [0.418, 10.149, 9.828], [8.745, 7.261, 10.131], [0.634, 11.673, 1.258], [0.687, 10.457, 6.476], [11.554, 9.318, 7.954], [1.066, 8.876, 8.444], [1.678, 5.919, 4.345], [2.027, 0.843, 7.63], [7.668, 5.49, 11.813], [12.544, 9.434, 4.308], [6.234, 9.026, 3.05], [11.5, 12.477, 5.414], [12.238, 5.775, 6.223], [10.161, 10.394, 6.27], [1.324, 5.158, 8.44], [12.722, 8.376, 1.124], [9.386, 6.02, 0.479], [5.021, 9.64, 9.338], [1.304, 11.617, 8.465], [0.892, 0.2, 3.907], [12.676, 10.477, 12.08], [9.506, 0.768, 5.237], [6.023, 5.59, 0.677], [3.069, 9.132, 9.883], [9.904, 7.798, 2.876], [8.023, 8.875, 4.353], [8.675, 9.152, 9.244], [10.672, 11.34, 12.637], [10.01, 5.301, 11.211], [2.876, 7.928, 3.879], [11.909, 4.901, 8.405], [11.199, 12.728, 3.225], [8.693, 8.696, 12.457], [0.253, 5.178, 10.322], [5.335, 7.459, 1.677], [12.334, 3.594, 6.737], [2.396, 9.586, 5.023], [2.184, 10.146, 1.173], [6.688, 7.89, 9.989], [0.948, 7.116, 11.54], [8.394, 8.499, 6.819], [12.204, 7.406, 9.29]], "Si": [[6.693, 1.991, 1.828], [3.328, 0.2, 2.184], [11.973, 0.236, 10.431], [0.633, 7.39, 1.983], [12.663, 7.945, 4.212], [1.114, 11.785, 7.007], [6.889, 2.783, 4.039], [5.248, 4.432, 8.825], [9.348, 0.979, 0.914], [12.689, 5.202, 1.513], [10.972, 1.215, 2.55], [2.375, 6.818, 11.86], [6.205, 5.617, 12.019], [8.785, 10.862, 6.6], [7.851, 7.117, 6.981], [10.842, 12.808, 8.422], [2.246, 0.802, 4.154], [9.026, 5.008, 1.511], [1.674, 3.006, 4.56], [5.323, 12.714, 8.856], [4.118, 6.527, 8.499], [2.244, 1.817, 8.732], [4.422, 10.541, 12.058], [0.325, 6.96, 6.308], [5.404, 9.538, 6.219], [7.279, 8.972, 0.036], [0.758, 3.938, 10.971], [3.541, 0.617, 10.24], [12.577, 8.267, 8.141], [5.794, 10.46, 8.374], [4.533, 1.843, 1.046], [3.634, 10.409, 4.997], [8.202, 2.945, 10.938], [5.15, 1.678, 11.569], [3.758, 7.915, 10.389], [4.828, 0.831, 6.812], [6.67, 11.207, 12.543], [4.74, 5.727, 5.335], [12.085, 3.625, 12.659], [8.744, 6.042, 5.097], [2.545, 11.923, 11.644], [10.899, 4.916, 2.874], [3.59, 9.63, 1.205], [3.953, 5.491, 2.169], [8.224, 3.032, 0.45], [5.522, 7.306, 6.839], [3.085, 4.22, 5.996], [5.924, 7.824, 11.263], [12.807, 1.826, 1.206], [7.607, 6.11, 3.034], [10.16, 12.547, 11.919], [8.789, 1.106, 8.265], [5.787, 4.818, 3.52], [7.342, 10.028, 4.998], [3.058, 12.419, 5.946], [10.371, 3.86, 11.011], [2.8, 4.523, 11.789], [9.152, 3.274, 7.618], [12.16, 0.396, 6.522], [7.407, 12.584, 1.541], [1.484, 12.804, 0.779], [12.471, 2.583, 5.659], [6.66, 8.002, 2.064], [4.903, 3.944, 11.038], [3.022, 6.462, 4.041], [8.082, 10.452, 8.84], [8.749, 6.343, 8.976], [4.0, 2.877, 7.577], [8.166, 11.837, 10.808], [2.886, 7.398, 1.226], [7.172, 0.95, 10.077], [6.545, 11.714, 3.555], [0.485, 11.143, 10.911], [11.205, 3.663, 8.804], [0.122, 2.236, 9.575], [8.435, 0.277, 6.158], [7.628, 4.325, 9.094], [3.097, 3.671, 1.1], [6.415, 0.736, 5.096], [1.185, 3.493, 2.336], [8.814, 3.669, 5.276], [2.126, 5.824, 7.371], [4.382, 11.032, 2.891], [10.555, 6.964, 3.942], [10.743, 2.967, 4.13]]}}, "structure_relaxed_by_dft": {"cubic_cell_side_angstrom": 12.821, "positions_angstrom": {"H": [[10.654, 11.319, 8.301], [10.189, 6.112, 8.55], [0.497, 10.142, 9.81], [8.805, 7.272, 10.107], [0.608, 11.701, 1.275], [0.728, 10.409, 6.58], [11.417, 9.191, 8.081], [0.963, 8.813, 8.505], [1.57, 5.834, 4.418], [2.043, 0.871, 7.586], [7.663, 5.473, 11.918], [12.547, 9.431, 4.335], [6.187, 9.042, 2.967], [11.567, 12.402, 5.407], [12.231, 5.706, 6.175], [10.211, 10.341, 6.218], [1.334, 5.131, 8.507], [12.737, 8.414, 1.156], [9.436, 6.032, 0.488], [5.099, 9.676, 9.346], [1.439, 11.651, 8.514], [0.888, 0.22, 3.927], [12.734, 10.452, 12.097], [9.545, 0.723, 5.143], [5.92, 5.58, 0.701], [3.161, 9.223, 10.035], [9.924, 7.782, 2.841], [7.937, 8.811, 4.327], [8.645, 9.097, 9.202], [10.695, 11.311, 12.64], [10.048, 5.365, 11.173], [2.718, 7.883, 3.94], [11.932, 4.913, 8.348], [11.232, 12.713, 3.201], [8.69, 8.698, 12.437], [0.215, 5.204, 10.292], [5.301, 7.441, 1.584], [12.338, 3.545, 6.75], [2.386, 9.619, 4.978], [2.108, 10.118, 1.172], [6.698, 7.764, 9.932], [0.921, 7.138, 11.572], [8.336, 8.521, 6.777], [12.173, 7.253, 9.339]], "Si": [[6.678, 2.034, 1.834], [3.301, 0.266, 2.199], [12.0, 0.221, 10.425], [0.615, 7.395, 2.005], [12.651, 7.942, 4.247], [1.164, 11.76, 7.058], [6.893, 2.783, 4.068], [5.262, 4.457, 8.815], [9.373, 0.972, 0.877], [12.668, 5.218, 1.524], [10.968, 1.205, 2.541], [2.352, 6.825, 11.866], [6.186, 5.603, 12.054], [8.84, 10.827, 6.545], [7.82, 7.129, 6.968], [10.876, 12.795, 8.403], [2.237, 0.842, 4.171], [9.04, 5.012, 1.504], [1.674, 3.039, 4.58], [5.389, 12.741, 8.875], [4.085, 6.55, 8.481], [2.264, 1.831, 8.711], [4.4, 10.847, 12.407], [0.278, 6.921, 6.332], [5.399, 9.564, 6.198], [7.264, 8.958, 12.807], [0.74, 3.966, 10.938], [3.588, 0.675, 10.229], [12.484, 8.162, 8.201], [5.833, 10.493, 8.35], [4.519, 1.883, 1.043], [3.625, 10.44, 4.971], [8.245, 2.951, 10.932], [5.219, 1.7, 11.582], [3.759, 7.904, 10.405], [4.862, 0.824, 6.819], [6.75, 11.225, 12.527], [4.697, 5.765, 5.321], [12.089, 3.674, 12.652], [8.705, 6.066, 5.069], [2.51, 12.063, 11.65], [10.892, 4.913, 2.903], [3.499, 9.558, 1.255], [3.903, 5.426, 2.243], [8.248, 3.029, 0.454], [5.493, 7.332, 6.829], [3.08, 4.237, 6.024], [5.949, 7.775, 11.222], [12.798, 1.88, 1.228], [7.584, 6.109, 2.991], [10.191, 12.514, 11.903], [8.821, 1.091, 8.214], [5.778, 4.808, 3.549], [7.354, 10.021, 4.971], [3.071, 12.454, 5.944], [10.39, 3.918, 10.973], [2.787, 4.535, 11.762], [9.152, 3.29, 7.615], [12.205, 0.346, 6.516], [7.414, 12.627, 1.535], [1.44, 0.033, 0.808], [12.478, 2.54, 5.664], [6.614, 7.992, 2.011], [4.897, 3.955, 11.032], [2.895, 6.415, 4.071], [8.124, 10.425, 8.792], [8.775, 6.358, 8.941], [4.03, 2.885, 7.568], [8.216, 11.837, 10.739], [2.881, 7.322, 1.252], [7.247, 0.97, 10.046], [6.543, 11.709, 3.525], [0.517, 11.122, 10.913], [11.218, 3.682, 8.769], [0.126, 2.244, 9.555], [8.502, 0.246, 6.104], [7.639, 4.354, 9.099], [3.045, 3.668, 1.068], [6.436, 0.713, 5.094], [1.178, 3.528, 2.361], [8.823, 3.686, 5.269], [2.088, 5.808, 7.407], [4.362, 11.092, 2.84], [10.54, 6.974, 3.951], [10.747, 2.949, 4.127]]}}, "run_times": ["melt and quenches on learned NEPs in LAMMPS, and an anneal on PET-MAD-S 1.6, 6 runs (129 to 130 atoms): 7,398 to 7,443 s each on 4 vCPUs (AMD EPYC).", "r²SCAN+rVV10 relaxation in VASP, 6 runs (129 to 130 atoms): 359 to 865 s each on 16 vCPUs (AMD EPYC).", "r²SCAN response to a field in VASP, with no result, 3 runs: 74 to 80 s each on 16 vCPUs (AMD EPYC).", "r²SCAN+rVV10 elastic constants in VASP, 6 runs (129 to 130 atoms): 526 to 1,312 s each on 16 vCPUs (AMD EPYC, Intel Xeon).", "HSE06 levels in VASP, 4 runs (129 to 130 atoms): 65 to 502 s each on 16 vCPUs (AMD EPYC, Intel Xeon).", "r²SCAN optical spectrum in VASP, 4 runs (129 to 130 atoms): 290 to 882 s each on 16 vCPUs (AMD EPYC).", "r²SCAN response to a field in VASP (130 atoms): 1,508 s on 16 vCPUs (AMD EPYC).", "r²SCAN+rVV10 force constants in VASP (130 atoms): 633 s on 16 vCPUs (AMD EPYC)."]}